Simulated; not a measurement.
{"formula": "Rh4ZnSi2", "space_group": "P4/mmm", "property": "relaxed structure and formation energy", "method": {"name": "r²SCAN", "program": "dft", "known_error": "On alloys and other crystals with few anions or none in our tests, it missed measured formation enthalpies by 0.05 eV per atom and volumes by 1.5% on average. Its competing phases and elements may have used one too. Put on one zero, their energies agreed within 0.13 meV per atom in nine of ten, but about one magnetic run in fifty ended in another state."}, "notes": ["A learned potential took the relaxation's first steps, and DFT finished it. No distortion of lower symmetry was looked for, except any that an order of spins or orbitals brings, so the crystal may be unstable against one.", "The hull is built from a list of measured and predicted phases of these elements, in the same method. Most of those were relaxed by a learned potential and then loosely by DFT, which in a few left the potential's cell as it was.", "In our tests the cohesive energies of 22 transition metals missed by 0.4 eV per atom on average, and a compound carries its elements' errors in proportion.", "The states at the Fermi level are averaged over about 0.1 eV.", "A label such as Si1 counts that element's sites, in the structure's order.", "The formation energy is relative to fcc Rh, hcp Zn and diamond Si.", "Our list of phases has no other structure of this formula, so none was compared."], "values": {"formation_energy_eV_per_atom": -0.757, "energy_above_hull_meV_per_atom": 9, "cohesive_energy_eV_per_atom": 5.41, "band_gap_eV": 0.0, "states_at_fermi_level_per_eV_per_atom": 0.31, "unenhanced_sommerfeld_coefficient_mJ_per_K2_per_mol_of_atoms": 0.72, "density_g_per_cm3": 9.37, "volume_Å3_per_atom": 13.5, "magnetic_order": "none", "dimensions_of_bonding": 3, "is_polar": false, "nearest_neighbours_Å": {"Rh–Si": 2.46, "Rh–Zn": 2.51}, "neighbours": {"Rh": "4 Si (2 at 2.46 and 2 at 2.51 Å), 2 Zn at 2.51 Å and 6 Rh (1 at 2.78, 4 at 2.87 and 1 at 2.96 Å)", "Zn": "8 Rh at 2.51 Å and 6 Si at 2.87 Å", "Si1": "8 Rh at 2.46 Å and 2 Zn at 2.87 Å", "Si2": "8 Rh at 2.51 Å and 4 Zn at 2.87 Å [distorted cuboctahedron]"}, "lowest_mixture_of_other_formulas": [{"formula": "Rh3Si2", "space_group": "P-3m1", "share_of_atoms": 0.476, "formation_energy_eV_per_atom": -0.858, "structure_is_from": "the Materials Project"}, {"formula": "Rh4Zn3Si", "space_group": "R-3m", "share_of_atoms": 0.381, "formation_energy_eV_per_atom": -0.657, "structure_is_by_analogy": true}, {"formula": "Rh2Si", "space_group": "Pnma", "share_of_atoms": 0.143, "formation_energy_eV_per_atom": -0.748, "structure_is_from": "the Materials Project"}], "energy_above_that_mixture_meV_per_atom": 9}, "structure": {"cell": {"a": 4.059, "c": 5.734}, "sites": [["Rh", "4i", 0, 0.5, 0.2577], ["Zn", "1a", 0, 0, 0], ["Si", "1b", 0, 0, 0.5], ["Si", "1c", 0.5, 0.5, 0]], "relaxed_in": "r²SCAN", "before_relaxation": {"source": "a calculated one from the Alexandria database", "space_group": "P4/mmm", "cell": {"a": 4.099, "c": 5.793}, "sites": [["Rh", "4i", 0, 0.5, 0.2584], ["Zn", "1a", 0, 0, 0], ["Si", "1b", 0, 0, 0.5], ["Si", "1c", 0.5, 0.5, 0]]}}, "notes_on_the_results": {"notes": ["The relaxed crystal is itself among the listed phases, one from Alexandria.", "No lower state came from starting with parallel spins."]}, "run_times": {"relaxation_and_ground_state": ["The learned potential PET-MAD, first guess at the structure, which DFT may not use (7 atoms): 13 s on 4 vCPUs (Intel Xeon).", "r²SCAN single point, 5 runs (7 atoms): from 4 s (360 k-points, light settings) to 11 s (360 k-points, spin-polarised, light settings) on 4 vCPUs (Intel Xeon), summing to 41 s.", "r²SCAN relaxation, 2 runs (7 atoms): 9 s (392 k-points, 7 steps) and 16 s (864 k-points, 4 steps) on 4 vCPUs.", "r²SCAN single point with band energies (7 atoms, 490 k-points, bands at 205 k-points): 6 s on 4 vCPUs (AMD EPYC 9R45).", "Together these used 5.7 vCPU-minutes."]}}